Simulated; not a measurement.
{"formula": "AgPdGaO4", "space_group": "Imma", "property": "band gap", "method": {"name": "HSE06, without phonons or spin–orbit coupling, but for the values that name the coupling", "program": "dft", "known_error": "We have no test on such crystals, and in our tests on nine compounds of Pd, Pt or Ir without moments, none an oxide, fluoride or chloride, HSE06 missed the measured gap by 0.3 eV on average, either way."}, "notes": ["HSE06's band edges were sought on its k-mesh, at points where the ground state's bands lie at or near their edges, and where its own levels pointed to a narrower gap. So a place that symmetry doesn't fix is usually taken from those bands, and is only rough.", "Coordinates of k are in the reciprocal axes of the conventional cell."], "structure": {"cell": {"a": 6.026, "b": 6.33, "c": 8.724}, "sites": [["Ag", "4e", 0, 0.25, 0.6406], ["Pd", "4a", 0, 0, 0], ["Ga", "4c", 0.25, 0.25, 0.25], ["O", "8h", 0, 0.0462, 0.2313], ["O", "8i", 0.2132, 0.25, 0.0183]], "relaxed_in": "r²SCAN", "starting_structure": "a calculated one from the Alexandria database"}, "values": {"band_gap_eV": 1.24, "gap_type": "indirect", "valence_top_at": "near k = (0, 0.26, 0)", "conduction_bottom_at": "zone-boundary point k = (0, 0, 1)", "least_direct_gap_eV": 1.56, "least_direct_gap_at": "zone-boundary point k = (0, 0, 1)", "band_gap_with_spin_orbit_eV": 1.24}, "ground_state": {"method": "r²SCAN", "program": "dft", "energy_above_hull_meV_per_atom": 46, "band_gap_eV": 0.4, "magnetic_order": "none"}, "notes_on_the_results": {"notes": ["Spin–orbit coupling doesn't change the gap in r²SCAN on this structure, and so is taken not to change HSE06's."]}, "run_times": {"this_property": ["HSE06 single point with band energies (14 atoms, 108 k-points, bands at 8 k-points): 47 s on 16 vCPUs (AMD EPYC).", "r²SCAN+SOC single point with band energies (14 atoms, 108 k-points, with a search for the band edges over many further k-points): 15 s on 16 vCPUs (AMD EPYC).", "Together these used 17 vCPU-minutes.", "Of these, the runs added for a study of the band edges with spin–orbit coupling (methods run: r²SCAN+SOC) used 4.0 vCPU-minutes.", "A calculation may also rest on runs that weren't added for it."]}}